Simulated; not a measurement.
{"formula": "Pd5TlSe", "space_group": "P4/mmm", "property": "electric field gradients and quadrupole couplings", "method": {"name": "r²SCAN", "program": "dft", "known_error": "In our tests on 74 crystals, 83 quadrupole couplings of various elements lay typically 10% from the measured ones, and within 25% four times in five, though small ones can be far off."}, "notes": ["The gradients are for atoms at rest. Vzz is the tensor's principal value of largest size. A site's number counts its element's sites in the structure's order.", "Spin–orbit coupling is left out, which can move the gradients at and beside Tl. In our tests it moved some heavy elements' by next to nothing, and Bi's in Bi₂Se₃ by over half.", "We haven't compared a gradient at Tl with measurement, so the known error doesn't cover it."], "caution": "Some of these results are doubtful; see the notes after them.", "structure": {"cell": {"a": 4.071, "c": 7.121}, "sites": [["Pd", "1a", 0, 0, 0], ["Pd", "4i", 0, 0.5, 0.2843], ["Tl", "1c", 0.5, 0.5, 0], ["Se", "1b", 0, 0, 0.5]], "relaxed_in": "r²SCAN", "starting_structure": "a calculated one from the Materials Project"}, "values": {"sites": {"Pd1": {"Vzz_1e21_V_per_m2": null}, "Pd2": {"Vzz_1e21_V_per_m2": null}, "Tl": {"Vzz_1e21_V_per_m2": -1.74, "asymmetry": 0.0}, "Se": {"Vzz_1e21_V_per_m2": 3.16, "asymmetry": 0.0, "Vzz_axis": "along c"}}}, "ground_state": {"method": "r²SCAN", "program": "dft", "energy_above_hull_meV_per_atom": 3, "magnetic_order": "none"}, "notes_on_the_results": {"notes": ["In 10²¹ V/m², Vzz comes out as −1.88 (asymmetry 0.00) at Pd1 and +1.82 (asymmetry 0.14) at Pd2. That isn't given as a value, since it's what is left of large parts that cancel, on which our codes have disagreed.", "By Löwdin's projections, Se's p orbital along the axis of Vzz holds 1.42 electrons, and the two across it 1.45 each on average. These counts move charge from anions to cations, so they compare only between sites with like neighbours, and to about 0.03 electron. In our tests an imbalance of under 0.2 electron followed the gradient poorly.", "At Tl, a coarser mesh of k-points may change the gradient by up to a quarter, or by 0.04 × 10²¹ V/m² where it is small."]}, "run_times": {"this_property": ["r²SCAN single point with electric field gradients (7 atoms, 3,136 k-points): 11 s on 16 vCPUs (AMD EPYC).", "r²SCAN single point with electric field gradients (7 atoms, 1,536 k-points): 21 s on 4 vCPUs (AMD EPYC).", "r²SCAN single point (7 atoms, 720 k-points): 18 s on 4 vCPUs (AMD EPYC).", "Together these used 5.5 vCPU-minutes."]}}